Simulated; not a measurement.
{"kind": "the pinning of a ferroelectric domain wall by a point defect", "material": "GaN", "phase": "wurtzite (P6₃mc), whose non-polar parent has flat hexagonal layers. That phase is assumed, and needn't be the stable one, nor switch in practice", "condition": "on its own relaxed lattice", "wall": "180° wall on (10-10), the zigzag inversion boundary IDB*", "defect": "Si in place of Ga, with a charge of +1", "site": "at (0.333, 0.667, 0) of the non-polar parent's cell", "method": "Plane-wave PAW DFT at 0 K, with no applied field and no zero-point energy, in our DFT code, whose builds are named with the runs below. The main method is r²SCAN+rVV10, on whose forces the structures were relaxed. The periodic cell has 216 sites and two walls, and is 25 Å long. Its vectors are held at the clean cell's, midway through a step. The defect repeats every 9.5 Å along the wall, one to 99 Å², and every energy is for that area. A uniform background balances its charge, with no correction. Its images make a charged sheet, whose field can attract a wall that is more polarisable than a domain. One wall was put at 4 places, 2.8 Å apart. At each, the defect began on its own site, wherever the switching had carried that, and its diffusion wasn't searched. Deep in a domain the defect lies 7.3 Å or more from either wall. Each time DFT relaxed it, the learned potential PET-MAD then relaxed 11 shaken copies, and DFT tried the lowest other forms that it found, and those from the wall's other places, if any. A wall's stated distance leaves out any slide or lean of under a fifth of a step. At its lowest place, the host's moves and any empty site count from a clean cell whose wall lies only about there, which can shift them by 0.1 Å or more. A climbing elastic band joins each place to the next. It began on the clean wall's path, and on another too where PET-MAD found a lower one from other orders of the moving rows. The wall was held flat, so that all the rows of atoms in one plane reverse together, and PET-MAD proposed the band's steps. A wall that moves row by row meets lower barriers. The values in r²SCAN, PBEsol, LDA and HSE06 are single points on the main method's structures, stretched to each one's own lattice, which tend to agree better than separate relaxations would. Our DFT code's energies are on a shifted 2×2×1 k-mesh, at a cutoff of 540 eV (510 in HSE06). Its search for lower electronic states was on for each of those points, which were closed shells, without spin.", "numerical_checks": "For 55 cases in AlN, GaN and ZnO, a cell of 1.5 or 2 times the area, with longer columns, changed 54 bindings by 0.012 eV on average (7% of their mean size, and 0.15 eV at most, though some under 0.04 eV rose by half or more), and one by 0.22 eV, or 46% (GaN's N vacancy with a charge of +3, which took another form in the wider cell). But the barrier through the defect, less the clean wall's, fell in 46 of the 47 that have one, on average by about 100% of its mean size, and in nine enough to change its sign. For three defects in PbTiO₃, at 2.25 times the area, those two changes were 27% and 87%. For six at HfO₂'s Pbca wall, at twice the area, they were 7% and 104%, and for a charged vacancy the second changed sign. At another of HfO₂'s (010) walls three bindings fell by 8 to 38%, most for a charged vacancy that had held the wall partway through a step. So barriers, and such bindings, hold only for the cell that is named. Other walls of fluorites, and the niobates, hadn't been compared so. In 16 cases VASP's bindings on the same structures differed by 4% on average. Three times as many shaken copies changed none of 15 defects in AlN, HfO₂ and PbTiO₃ by over 1 meV, but shakes can miss a lower form altogether. Only fluorites can have had such starts, and the method says if they did. ", "series": ["The 180° wall on (10-10), the zigzag inversion boundary IDB*, in GaN, on its own relaxed lattice, with a defect at (0.333, 0.667, 0) of the non-polar parent's cell, in a supercell of 216 sites, changing the defect"], "lab_check": "No measured barrier or binding energy was found, nor any directly measured wall energy, so those are unchecked. The main method met five of six marks on walls' structure and gap, which were set beforehand. At GaN's (10-10) wall one domain's Ga layers lie 7.5 pm along c from the other's N layers, against a measured 8 ± 1 (7% less), and the wall expands by 4.7 pm, against 0 ± 4, which is the miss (1.7% of the planes' spacing; Labat et al., doi:10.1021/acsnano.5b03857). That plane is lower than (11-20), as is seen. The gap there is unchanged within 0.4%, where luminescence suggests a fall of 0.55% (arXiv:1607.04036). That met its mark only barely, so small changes of a gap shouldn't be trusted. In GaN with 31% Sc, the steps between facing columns are 2% larger for the metals, and 15% smaller for N, than those imaged in a film that its authors modelled at that share (arXiv:2312.08645).", "frame": "The wall lies in the xy plane, with the domain A above it and B below, and a step moves it upwards, so that B grows. From the non-polar parent, A's cations are shifted against its anions towards +x, and B's towards −x, and at a 90° wall both towards +z as well. A row is a line of atoms along x.", "meanings": "The binding energy is how far the lowest of the wall's places lies below the defect deep in the domain that it prefers. It's about zero or negative for a defect that repels the wall. The highest climb is the largest rise from any place to a later one as the wall passes, where steps beyond those calculated are taken to have the clean barrier.", "binding_energy_eV": {"r²SCAN+rVV10": 0.185, "r²SCAN": 0.183, "PBEsol": 0.175, "LDA": 0.181, "HSE06": 0.179}, "energy_deep_in_B_less_that_deep_in_A_eV": {"r²SCAN+rVV10": 0.0, "r²SCAN": 0.0, "PBEsol": 0.0, "LDA": 0.0, "HSE06": 0.0}, "clean_wall's_barrier_eV": {"r²SCAN+rVV10": 3.439, "r²SCAN": 3.418, "PBEsol": 3.305, "LDA": 3.459, "HSE06": 3.425}, "barrier_of_the_step_through_the_defect_upwards_and_downwards_eV": {"r²SCAN+rVV10": [3.813, 3.979], "r²SCAN": [3.797, 3.958], "PBEsol": [3.574, 3.732], "LDA": [3.722, 3.886], "HSE06": [3.806, 3.963]}, "highest_climb_to_pass_the_defect_upwards_and_downwards_eV": {"r²SCAN+rVV10": [3.813, 3.979], "r²SCAN": [3.797, 3.958], "PBEsol": [3.574, 3.732], "LDA": [3.722, 3.886], "HSE06": [3.806, 3.963]}, "agreement": "The methods agree on the sign of the defect's binding energy to the wall, and span 5% of the largest value. The methods agree on the sign of the barrier of the step through the defect, as the mean of its two directions, less the clean wall's, and span 25% of the largest value. The methods agree on the sign of the highest climb to pass the defect, in the harder direction, less the clean wall's barrier, and span 21% of the largest value.", "as_the_wall_passes": {"states": ["defect deep in A", "wall 3.7 Å below the defect", "top of band 1", "wall 0.9 Å below the defect", "top of band 2", "wall 1.8 Å above the defect", "top of band 3", "wall 4.6 Å above the defect", "defect deep in B"], "energies_eV": {"r²SCAN+rVV10": [0.0, 0.026, 3.326, -0.019, 3.793, -0.186, 3.435, -0.016, 0.0], "r²SCAN": [0.0, 0.027, 3.307, -0.022, 3.775, -0.183, 3.415, -0.016, 0.0], "PBEsol": [0.0, 0.023, 3.192, -0.017, 3.557, -0.175, 3.3, -0.016, 0.0], "LDA": [0.0, 0.023, 3.342, -0.017, 3.705, -0.181, 3.453, -0.016, 0.0], "HSE06": [0.0, 0.028, 3.321, -0.023, 3.783, -0.18, 3.423, -0.016, 0.0]}}, "in_r²SCAN+rVV10": {"clean_wall_energy_mJ_per_m2": 343, "single_domain": {"lattice_Å": {"a": 3.177, "c": 5.174}, "change_of_polarisation_as_the_wall_passes_by_Berry_phases_µC_per_cm2": 268.4}, "deep_in_A": {"Si in place of Ga": {"distances_to_the_nearest_counter_ions_Å": [1.78, 1.78, 1.78, 1.79, 3.24], "Bader_charge": 3.14}, "furthest_move_of_a_host_atom": "N, by 0.17 Å"}, "deep_in_B": {"Si in place of Ga": {"distances_to_the_nearest_counter_ions_Å": [1.78, 1.78, 1.78, 1.79, 3.24], "Bader_charge": 3.14}, "furthest_move_of_a_host_atom": "N, by 0.17 Å"}, "at_the_lowest_of_the_wall's_places": {"Si in place of Ga": {"distances_to_the_nearest_counter_ions_Å": [1.77, 1.77, 1.78, 1.78, 3.25], "Bader_charge": 3.15}, "furthest_move_of_a_host_atom": "N, by 0.16 Å"}}, "from_the_last_filled_level_to_the_first_empty_one_on_the_k-mesh_deep_in_A_deep_in_B_and_at_the_lowest_place_eV": {"about": "The charged sheet bends the bands across this cell, which can narrow these by 1 eV or more, and in a squat cell its images can widen them. So they're neither the crystal's gap nor a lone defect's level.", "r²SCAN+rVV10": [3.12, 3.12, 3.12], "HSE06": [3.95, 3.95, 3.94], "with_the_walls_and_no_defect": {"r²SCAN+rVV10": 3.28, "HSE06": 4.11}}, "structure_in_r²SCAN+rVV10": {"about": "The atoms within 3.9 Å of the defect at the lowest of the wall's places, in Å from it.", "atoms": ["Si 0.000 0.000 0.000", "N 0.578 1.459 0.809", "N 0.578 -1.459 0.809", "N -1.783 0.000 -0.006", "N 0.584 0.000 -1.684", "Ga -2.540 1.593 0.884", "Ga -2.540 -1.593 0.884", "Ga 2.583 0.000 -1.829", "Ga -0.011 1.598 -2.737", "Ga -0.011 -1.598 -2.737", "Ga -0.003 3.172 -0.011", "Ga -0.003 -3.172 -0.011", "Ga 2.615 1.574 0.868", "Ga 2.615 -1.574 0.868", "Ga -2.575 0.000 -1.856", "N 3.254 0.000 -0.009", "Ga 0.673 1.569 2.817", "Ga 0.673 -1.569 2.817", "N 0.051 0.000 3.708", "N -1.935 3.177 -0.010", "N -1.935 -3.177 -0.010", "N 0.640 3.177 -1.835", "N 0.640 -3.177 -1.835", "N -1.951 1.589 -2.749", "N -1.951 -1.589 -2.749"]}, "run_times": ["r²SCAN+rVV10 relaxation of the unit cell in our DFT code, with starts or steps proposed by the learned potential PET-MAD, and its Berry phases (4 atoms): 25 s on 8 vCPUs (AMD EPYC).", "r²SCAN+rVV10 relaxations and elastic bands of a clean wall in our DFT code, with starts or steps proposed by the learned potential PET-MAD (36 atoms): 317 s on 8 vCPUs (AMD EPYC).", "r²SCAN+rVV10 single points in our DFT code, with a search for lower electronic states (36 atoms): 57 s on 8 vCPUs (AMD EPYC).", "r²SCAN+rVV10 relaxations and elastic bands of the clean wall in the defect's cell, in our DFT code, with starts or steps proposed by the learned potential PET-MAD (216 atoms): 1,372 s on 32 vCPUs (AMD EPYC).", "r²SCAN+rVV10 relaxations of the defect with the wall at one place, in our DFT code, with starts or steps proposed by the learned potential PET-MAD, 6 runs (216 atoms): 127 to 165 s each on 16 vCPUs (AMD EPYC).", "r²SCAN+rVV10 relaxations in our DFT code, where the defect's forms at the wall's places differed, from each other's: 4 s on 16 vCPUs (AMD EPYC).", "r²SCAN+rVV10 elastic bands of one step of the wall, in our DFT code, with starts or steps proposed by the learned potential PET-MAD, 3 runs (216 atoms): 973 to 2,360 s each on 16 vCPUs (AMD EPYC).", "r²SCAN+rVV10 single points in our DFT code, with a search for lower electronic states, 2 runs (216 atoms): 288 to 445 s each on 16 vCPUs (AMD EPYC).", "r²SCAN relaxation of the unit cell in our DFT code, with starts or steps proposed by the learned potential PET-MAD, and its Berry phases (4 atoms): 25 s on 8 vCPUs (AMD EPYC).", "r²SCAN single points in our DFT code, with a search for lower electronic states, 2 runs (216 atoms): 179 to 365 s each on 16 vCPUs (AMD EPYC).", "PBEsol relaxation of the unit cell in our DFT code, with starts or steps proposed by the learned potential PET-MAD, and its Berry phases (4 atoms): 22 s on 8 vCPUs (AMD EPYC).", "PBEsol single points in our DFT code, with a search for lower electronic states, 2 runs (216 atoms): 154 to 363 s each on 16 vCPUs (AMD EPYC).", "LDA relaxation of the unit cell in our DFT code, with starts or steps proposed by the learned potential PET-MAD, and its Berry phases (4 atoms): 28 s on 8 vCPUs (AMD EPYC).", "LDA single points in our DFT code, with a search for lower electronic states, 2 runs (216 atoms): 149 to 279 s each on 16 vCPUs (AMD EPYC).", "HSE06 relaxation of the unit cell in our DFT code, with starts or steps proposed by the learned potential PET-MAD (4 atoms): 28 s on 8 vCPUs (AMD EPYC).", "HSE06 single points in our DFT code, with a search for lower electronic states, 2 runs (216 atoms): 109 to 216 s each on one H200."]}